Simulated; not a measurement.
{"series": "Mn on Ba's site in different crystals", "what_changes": "the host, in order of its band gap", "about": "These values are gathered from the members' own records, and the series may have further members that aren't given here. A pair of members is compared in the methods that have both. The methods disagree on it if two put it in opposite orders, each by more than any stated margin, and it's otherwise too close to tell if one is within that margin. Signs are counted likewise. A percentage is null where the mean size is within the margin. Agreement between methods doesn't show that they're right.", "quantities": [{"quantity": "the donor level, at which it stops being positive, in eV below the conduction-band bottom", "methods_and_checks": ["Each member is one guest atom in a supercell at one k-point, corrected for the cell's size, and usually by a larger cell in r²SCAN, which in narrow gaps has four. With VASP its structures were searched for in PBEsol and relaxed in r²SCAN, with rVV10 where that is named. The hybrids HSE06 and DD-RSH-CAM, in our DFT code, start mainly from those and from each other's, and r²SCAN's levels are set against HSE06's band edges, so the three aren't independent. Spin–orbit coupling is left out. Where an element has several sites, members may be on different ones. A value that isn't settled is left out, and the members' own records have further doubts. On 104 measured levels r²SCAN was 14% of the gap off on average, which passed our mark. It missed on 3d metals on a site and in Ge. On 105 measured levels HSE06 was 13% of the gap off on average, which passed our mark. It missed on 3d metals on a site, on interstitials and in Ge. On 98 measured levels DD-RSH-CAM was 16% of the gap off on average, which passed our mark. It missed on 3d metals on a site, on interstitials, in Ge, on single acceptors, on interstitial hydrogen and on 3d metals. The tests of the method as it's run here weren't blind: the calculation, and our rules for which values count, were refined after results on those cases had been seen, though nothing was fitted to them. In earlier blind tests against measurement, all three passed our mark on hydrogen and missed it on single donors, and r²SCAN passed it on 3d metals and missed it on single acceptors. A level in the gap is never negative, so the tally of signs says nothing here."], "members": [{"member": "BaTiO3 (P4mm)", "note": "It isn't settled in r²SCAN. The host is probably unstable at 0 K. It has no larger supercell.", "HSE06": 1.12, "DD-RSH-CAM": 2.07}, {"member": "BaTiO3 (R3m)", "note": "It isn't settled in r²SCAN. It was also given starting structures that our other runs suggested, which other members may have lacked.", "HSE06": 1.72, "DD-RSH-CAM": 2.73}], "agreement": {"margin": 0.05, "DD-RSH-CAM against HSE06": {"on_each_member's_sign": {"agree": 2, "disagree": 0}, "on_each_pair's_order": {"agree": 1, "disagree": 0}, "mean_difference": 0.98, "mean_absolute_difference_as_percent_of_the_mean_size": 69.0, "mean_absolute_difference_in_changes_between_members_as_percent_of_their_mean_size": 10.0}}}, {"quantity": "the acceptor level, at which it turns negative, in eV above the valence-band top", "methods_and_checks": ["Each member is one guest atom in a supercell at one k-point, corrected for the cell's size, and usually by a larger cell in r²SCAN, which in narrow gaps has four. With VASP its structures were searched for in PBEsol and relaxed in r²SCAN, with rVV10 where that is named. The hybrids HSE06 and DD-RSH-CAM, in our DFT code, start mainly from those and from each other's, and r²SCAN's levels are set against HSE06's band edges, so the three aren't independent. Spin–orbit coupling is left out. Where an element has several sites, members may be on different ones. A value that isn't settled is left out, and the members' own records have further doubts. On 104 measured levels r²SCAN was 14% of the gap off on average, which passed our mark. It missed on 3d metals on a site and in Ge. On 105 measured levels HSE06 was 13% of the gap off on average, which passed our mark. It missed on 3d metals on a site, on interstitials and in Ge. On 98 measured levels DD-RSH-CAM was 16% of the gap off on average, which passed our mark. It missed on 3d metals on a site, on interstitials, in Ge, on single acceptors, on interstitial hydrogen and on 3d metals. The tests of the method as it's run here weren't blind: the calculation, and our rules for which values count, were refined after results on those cases had been seen, though nothing was fitted to them. In earlier blind tests against measurement, all three passed our mark on hydrogen and missed it on single donors, and r²SCAN passed it on 3d metals and missed it on single acceptors. A level in the gap is never negative, so the tally of signs says nothing here."], "members": [{"member": "BaTiO3 (P4mm)", "note": "None is counted, though there may be one, in r²SCAN. The host is probably unstable at 0 K. It has no larger supercell.", "HSE06": 3.28, "DD-RSH-CAM": 3.56}, {"member": "BaTiO3 (R3m)", "note": "None is counted, though there may be one, in r²SCAN. It was also given starting structures that our other runs suggested, which other members may have lacked.", "HSE06": 3.71, "DD-RSH-CAM": 4.05}], "agreement": {"margin": 0.05, "DD-RSH-CAM against HSE06": {"on_each_member's_sign": {"agree": 2, "disagree": 0}, "on_each_pair's_order": {"agree": 1, "disagree": 0}, "mean_difference": 0.31, "mean_absolute_difference_as_percent_of_the_mean_size": 8.9, "mean_absolute_difference_in_changes_between_members_as_percent_of_their_mean_size": 14.0}}}, {"quantity": "formation energy from the elements at 0 K, with the Fermi level in mid-gap, in eV", "methods_and_checks": ["The guest comes from its element at 0 K, and any atom that it replaces returns to its own, so no compound limits their chemical potentials. The Fermi level is in the middle of HSE06's gap, and each method has its own lowest charge there. The elements have r²SCAN's structures and magnetic orders in each method, but for weak moments and moves worth under 0.05 eV, and any change that r²SCAN found in a larger supercell is added in each. Unless it's noted otherwise, the r²SCAN and rev-vdW-DF2 values are VASP's, shifted by our DFT code's difference from it on single points in r²SCAN. The HSE06 value comes from the same code and supercells as its levels, with no dispersion forces. The rev-vdW-DF2 value comes from single points in VASP on r²SCAN's structures and spins, at each charge within 0.5 eV of the lowest in r²SCAN. HSE06's and rev-vdW-DF2's formation energies haven't been checked against measurements."], "members": [{"member": "BaTiO3 (P4mm)", "note": "HSE06's value rests on elemental Mn, and a hybrid is poorly suited to a magnetic metal. The host is probably unstable at 0 K. It has no larger supercell.", "r²SCAN": 3.11, "HSE06": 2.4, "rev-vdW-DF2": 3.85}, {"member": "BaTiO3 (R3m)", "note": "HSE06's value rests on elemental Mn, and a hybrid is poorly suited to a magnetic metal. It was also given starting structures that our other runs suggested, which other members may have lacked.", "r²SCAN": 3.61, "HSE06": 3.09, "rev-vdW-DF2": 4.33}], "agreement": {"margin": 0.1, "all methods": {"on_each_member's_sign": {"agree": 2, "disagree": 0}, "on_each_pair's_order": {"agree": 1, "disagree": 0}}, "HSE06 against r²SCAN": {"on_each_member's_sign": {"agree": 2, "disagree": 0}, "on_each_pair's_order": {"agree": 1, "disagree": 0}, "mean_difference": -0.615, "mean_absolute_difference_as_percent_of_the_mean_size": 18.3, "mean_absolute_difference_in_changes_between_members_as_percent_of_their_mean_size": 38.0}, "rev-vdW-DF2 against r²SCAN": {"on_each_member's_sign": {"agree": 2, "disagree": 0}, "on_each_pair's_order": {"agree": 1, "disagree": 0}, "mean_difference": 0.73, "mean_absolute_difference_as_percent_of_the_mean_size": 21.7, "mean_absolute_difference_in_changes_between_members_as_percent_of_their_mean_size": 4.0}}}]}